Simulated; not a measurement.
{"formula": "Ca4EuO(BO3)3", "space_group": "Cm", "property": "Bader charges", "method": {"name": "r²SCAN, with Bader's analysis of the density", "program": "our DFT code", "known_error": "In our tests on over 100 crystals, our DFT code's and VASP's mean charges of an element differed by 0.01 e in the median, and by about 0.3 e at most, in perchlorates, where our DFT code's match a calculation with all the electrons."}, "notes": ["Sites are numbered by element in the order of the structure's list, and are given only where an element's atoms differ by 0.05 e or more.", "A Bader charge is not an oxidation state: in a salt it's usually smaller, and in an alloy it also counts how the atoms share the space.", "Our own script averages the atoms' charges, and gives any maximum of the density on a bond between two like atoms of a non-metal or metalloid to those atoms.", "The remaining notes are on the crystal's structure and ground state.", "r²SCAN puts Eu's filled 4f levels too high, which narrows the gap of a compound of divalent Eu or closes it, and its volume can be 5% too small. It also binds trivalent Eu too weakly, by about 0.6 eV for each Eu atom beyond its usual error, in our test against measurement.", "Beside the open 4f shell of trivalent Ce, Eu or Yb, the gap in r²SCAN usually opens at the 4f levels, and was 4 to 8 times too narrow in our tests on five oxides.", "r²SCAN can choose the wrong magnetic order, or give one to a crystal that really has none."], "caution": "The crystal's structure or ground state is in some doubt; see the notes after the results.", "values": {"mean_charges_e": {"Ca": 1.62, "Eu": 2.11, "B": 2.4, "O": -1.58}, "charges_of_unlike_sites_e": {"O1": -1.39, "O2": -1.56, "O3": -1.61, "O4": -1.61, "O5": -1.6, "O6": -1.59}, "mean_basin_volumes_Å3": {"Ca": 11.8, "Eu": 15.4, "B": 1.6, "O": 15.8}}, "structure": {"cell": {"a": 8.057, "b": 16.033, "c": 3.567, "beta": 101.4}, "sites": [["Ca", "4b", 0, 0.113, 0], ["Ca", "4b", 0.1246, 0.3168, 0.3321], ["Eu", "2a", 0.3587, 0, 0.6734], ["B", "2a", 0.7336, 0, 0.3737], ["B", "4b", 0.3123, 0.194, 0.7569], ["O", "2a", 0.1841, 0, 0.0874], ["O", "2a", 0.5586, 0, 0.2772], ["O", "4b", 0.1552, 0.17, 0.5595], ["O", "4b", 0.3283, 0.2687, 0.9503], ["O", "4b", 0.32, 0.4255, 0.4212], ["O", "4b", 0.4523, 0.1442, 0.756]], "relaxed_in": "r²SCAN", "starting_structure": "a calculated one from the Open Quantum Materials Database"}, "ground_state": {"method": "r²SCAN", "program": "our DFT code", "energy_above_hull_meV_per_atom": 0, "magnetic_order": "ferromagnetic", "kind_of_order_is_decided_in_this_method": false}, "notes_on_the_results": {"notes": ["The remaining notes are on the crystal's structure and ground state.", "Its Eu has a moment of about 6 μB, which marks it as trivalent, or nearly so. The real trivalent ion has no moment in its ground state, since its orbital moment, which is left out here, cancels its spin. r²SCAN also puts its one empty majority-spin 4f level at or just above the Fermi level, which closes any real gap or makes it far too narrow.", "The magnetic order is undecided, since the lowest states are too close to rank with confidence."]}, "run_times": {"this_property": ["Our DFT code, r²SCAN single point with Bader charges (18 atoms, 192 k-points, spin-polarised): 80 s on 16 vCPUs (AMD EPYC)."]}}